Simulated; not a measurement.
{"formula": "Na2Cr2TiSe6", "space_group": "C2/m", "property": "relaxed structure and formation energy", "method": {"name": "r²SCAN", "program": "dft", "known_error": "On compounds other than oxides and halides in our tests, it missed measured formation enthalpies by 0.06 eV per atom and volumes by 1.6% on average. Its competing phases and elements may have used any of our builds. Put on one zero, their energies agreed within 0.13 meV per atom in nine of ten, but about one magnetic run in fifty ended in another state."}, "notes": ["A learned potential took the relaxation's first steps, and DFT finished it. No distortion of lower symmetry was looked for, except any that an order of spins or orbitals brings, so the crystal may be unstable against one.", "The hull is built from a list of measured and predicted phases of these elements, in the same method. Most of those were relaxed by a learned potential and then loosely by DFT, which in a few left the potential's cell as it was.", "In our tests the cohesive energies of 22 transition metals missed by 0.4 eV per atom on average, and a compound carries its elements' errors in proportion.", "A label such as Se1 counts that element's sites, in the structure's order.", "Our list of phases has no other structure of this formula, so none was compared.", "r²SCAN can choose the wrong magnetic order, or give one to a crystal that really has none."], "caution": "Some of these results are doubtful; see the notes after them.", "structure": {"cell": {"a": 6.373, "b": 11.029, "c": 7.314, "beta": 106.87}, "sites": [["Na", "4g", 0, 0.1657, 0], ["Cr", "4h", 0, 0.3322, 0.5], ["Ti", "2c", 0, 0, 0.5], ["Se", "4i", 0.2682, 0, 0.2962], ["Se", "8j", 0.2365, 0.1674, 0.7043]], "relaxed_in": "r²SCAN", "before_relaxation": {"source": "a calculated one from the Alexandria database", "space_group": "C2/m", "cell": {"a": 6.367, "b": 11.011, "c": 7.432, "beta": 106.52}, "sites": [["Na", "4g", 0, 0.1657, 0], ["Cr", "4h", 0, 0.3321, 0.5], ["Ti", "2c", 0, 0, 0.5], ["Se", "4i", 0.2709, 0, 0.2982], ["Se", "8j", 0.2366, 0.1682, 0.7023]]}}, "values": {"formation_energy_eV_per_atom": -1.155, "energy_above_hull_meV_per_atom": 3, "cohesive_energy_eV_per_atom": 3.79, "band_gap_eV": 0.66, "gap_is_direct": false, "least_direct_gap_eV": 0.73, "density_g_per_cm3": 4.53, "volume_Å3_per_atom": 22.36, "magnetic_order": "ferromagnetic", "kind_of_order_is_decided_in_this_method": false, "net_moment_μB_per_formula_unit": 6.0, "dimensions_of_bonding": 3, "is_polar": false, "nearest_neighbours_Å": {"Cr–Se": 2.55, "Ti–Se": 2.57, "Na–Se": 2.96}, "neighbours": {"Na": "6 Se (2 at 2.96 and 4 at 2.97 Å) [NaSe₆ octahedron, angles 76 to 104°]", "Cr": "6 Se (4 at 2.55 and 2 at 2.56 Å) [CrSe₆ octahedron]", "Ti": "6 Se at 2.57 Å [TiSe₆ octahedron]", "Se1": "2 Cr at 2.56 Å, 1 Ti at 2.57 Å and 2 Na at 2.97 Å", "Se2": "2 Cr at 2.55 Å, 1 Ti at 2.57 Å and 2 Na at 2.96 and 2.97 Å"}, "shortest_distances_of_other_pairs_Å": {"Na–Na": 3.65, "Cr–Ti": 3.66, "Cr–Cr": 3.67}, "lowest_mixture_of_other_formulas": [{"formula": "NaCrSe2", "space_group": "R-3m", "share_of_atoms": 0.727, "formation_energy_eV_per_atom": -1.105, "structure_is_from": "the Materials Project"}, {"formula": "TiSe2", "space_group": "P-3m1", "share_of_atoms": 0.273, "formation_energy_eV_per_atom": -1.297, "structure_is_from": "the Materials Project"}], "energy_above_that_mixture_meV_per_atom": 3}, "notes_on_the_results": {"notes": ["Through its 6 Se, Na shares edges with 3 Na, 4 Cr and 2 Ti, and corners with 4 Cr and 2 Ti. Through its 6 Se, Cr shares edges with 4 Na, 3 Cr and 3 Ti, and corners with 4 Na. Through its 6 Se, Ti shares edges with 4 Na and 6 Cr, and corners with 4 Na.", "The formation energy is relative to bcc Na, antiferromagnetic bcc Cr, ω-Ti (lower in r²SCAN than its usual form) and trigonal Se.", "The relaxed crystal is itself among the listed phases, one from Alexandria.", "The magnetic order is undecided, since the lowest states are too close to rank with confidence.", "The band gap runs from the top of the valence bands at Γ in the majority spin to the bottom of the conduction bands at the zone-boundary point k = (0.5, 0.5, −0.5) in the other. The least direct gap within one spin lies at Γ. Here k is in the reciprocal axes of the conventional cell.", "Without a U, the gap in r²SCAN of a compound with moments on an open d shell can be several times too narrow."]}, "run_times": {"relaxation_and_ground_state": ["The learned potential PET-OMat, first guess at the structure, which DFT may not use (11 atoms): 7 s on 4 vCPUs (AMD EPYC).", "r²SCAN single point, 8 runs (11 atoms): from 8 s (84 k-points, light settings) to 20 s (84 k-points, spin-polarised, light settings) on 4 vCPUs (Intel Xeon), summing to 1.9 min.", "r²SCAN single point, 15 runs (spin-polarised): from 6 s (11 atoms, 160 k-points, light settings) to 86 s (44 atoms, 40 k-points, light settings) on 16 vCPUs, summing to 5.2 min.", "r²SCAN relaxation (11 atoms, 84 k-points, spin-polarised, 5 steps): 19 s on 16 vCPUs (Intel Xeon).", "r²SCAN single point with band energies, 2 runs (11 atoms, 192 k-points, spin-polarised): 9 s (bands at 42 k-points) and 39 s (bands at 160 k-points) on 16 vCPUs.", "Together these used 1.8 vCPU-hours."]}}